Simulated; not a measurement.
{"formula": "Y6P2TeSe3", "space_group": "C2/m", "property": "surface energy and work function", "of": {"face": "(1 0 0)", "terminations": ["Se, with P at 0.11 Å beneath it as cut", "Y, with TeSe at 0.19 Å beneath it as cut"]}, "method": {"name": "r²SCAN on a slab", "program": "dft", "known_error": "In our r²SCAN tests, work functions were 0.2 eV too low on average and up to 0.7 (37 faces of 16 crystals), and five elements' mean surface energies within 21% of measurement; compounds' are untested."}, "notes": ["The surface stress is rough: in our test on one face of a metal, it went from 0.8 to 1.9 N/m with the mesh and the thickness.", "The cut breaks 5.9 Y–Se (3.02 Å), 3.0 Y–P (2.74 Å) and 3.0 Y–Te (3.06 Å) bonds per nm², for the two new faces together.", "The slab's two sides differ, so its energy and stress are their means, and any pair of numbers is in the order of the terminations.", "The slab is bare and stoichiometric. A learned potential (PET-OMat) chose its cut and starting positions, from which r²SCAN relaxed it, with its middle held. A reconstruction may have been missed, and no other thickness was tried.", "The values leave out spin–orbit coupling."], "structure": {"cell": {"a": 17.898, "b": 4.089, "c": 8.269, "beta": 103.05}, "sites": [["Y", "4i", 0.1731, 0, 0.572], ["Y", "4i", 0.1752, 0, 0.1139], ["Y", "4i", 0.4889, 0, 0.7257], ["P", "4i", 0.3318, 0, 0.663], ["Te", "2a", 0, 0, 0], ["Se", "2c", 0, 0, 0.5], ["Se", "4i", 0.3384, 0, 0.1637]], "relaxed_in": "r²SCAN", "starting_structure": "a calculated one from the Alexandria database", "slab": {"atoms": 24, "thickness_A": 17.4, "surface_cell": {"a": 4.09, "b": 8.27, "gamma": 90.0}}}, "values": {"mean_surface_energy_J_per_m2": 0.54, "work_function_eV": [2.89, 2.69], "mean_tensile_surface_stress_averaged_over_directions_N_per_m": 1.7, "outer_atoms_move_out_from_slab_middle_A": [{"Se": 0.06}, {"Y": -0.4}]}, "ground_state": {"method": "r²SCAN", "program": "dft", "energy_above_hull_meV_per_atom": 27, "magnetic_order": "none"}, "run_times": {"this_property": ["The learned potential PET-OMat, first guess at the structure, which DFT may not use (12 atoms): 8 s on 4 vCPUs (AMD EPYC).", "The learned potential PET-OMat, screening and relaxations of candidate slabs, 3 runs (at most 112 atoms): from 26 s (1 face) to 3.9 min (17 faces) on 16 vCPUs (AMD EPYC), summing to 4.9 min.", "r²SCAN relaxation in a fixed cell, 4 runs (cell with vacuum, 5 steps): from 1.7 min (24 atoms, 45 k-points) to 2.1 min (24 atoms, 36 k-points) on 16 vCPUs (Intel Xeon), summing to 7.6 min.", "r²SCAN single point, 8 runs: from 25 s (12 atoms, 690 k-points) to 2.7 min (48 atoms, 56 k-points, cell with vacuum) on 16 vCPUs, summing to 12 min.", "Together these used 6.4 vCPU-hours.", "These runs were for 4 cuts of its faces together."]}}